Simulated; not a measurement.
{"formula": "Ti5Al2", "space_group": "C2/m", "property": "orbital make-up of the electronic states", "method": {"name": "r²SCAN, with Löwdin's projections of the states", "program": "our DFT code", "known_error": "In our tests on 61 crystals, our DFT code and VASP agreed within 0.05 eV on a centre and 1 point on a share nine times in ten, but another choice of orbitals often changes a share by 10 to 60% of itself, and typically moves a centre by 0.1 eV, or by 0.3 for an early metal's d and 0.7 for a metal's p."}, "notes": ["Our DFT code projects the states on free atoms' orbitals, made orthogonal by Löwdin's method, and our own script averages over energy, so counts and shares are approximate.", "A shell's centre is the mean energy of the middle 80% of its filled states, over all its element's atoms, and its marks are the means around their 10% and 90% points. Its count includes its share of the bonds, so a formally empty shell has one too.", "Energies are from the Fermi level, and states are counted down to −17 eV. A shell may have gaps between its marks, so its centre is a mean and needn't be a level. Weight in a distant band can pull a mark far out, and the centre too.", "Densities of states are of both spins, and are converged to about 5%, except beside narrow peaks and in dips. Those at the Fermi level are averaged over about 0.1 eV, so beside a steep edge they take in its tail.", "The rest of the states lies in shells that aren't named, such as most elements' outer s, or in no orbital, as between the atoms. Most metals' empty p shells aren't projected on, so their neighbours' counts and shares take in part of that weight."], "caution": "The crystal's structure or ground state is in some doubt; see the notes after the results.", "structure": {"cell": {"a": 9.408, "b": 3.876, "c": 6.457, "beta": 96.61}, "sites": [["Ti", "2a", 0, 0, 0], ["Ti", "4i", 0.1445, 0, 0.4264], ["Ti", "4i", 0.2819, 0, 0.8568], ["Al", "4i", 0.4284, 0, 0.2874]], "relaxed_in": "r²SCAN", "starting_structure": "a calculated one from the Alexandria database"}, "values": {"filled_shells": {"Ti 3d": {"electrons_per_atom": 2.9, "centre_eV": -1.23, "lower_mark_eV": -3.1, "upper_mark_eV": -0.3}, "Al 3p": {"electrons_per_atom": 2.6, "centre_eV": -2.52, "lower_mark_eV": -4.9, "upper_mark_eV": -0.8}}, "states_at_the_fermi_level_per_eV_per_atom": 0.69, "mean_states_per_eV_per_atom_in_ranges_from_the_fermi_level": {"−1.5 to 0 eV": 1.15, "−0.3 to 0 eV": 0.83, "0 to 0.3 eV": 0.7, "0 to 1.5 eV": 1.01}, "shares_at_the_fermi_level_percent": {"Ti 3d": 82, "Al 3p": 10, "the rest": 8}, "states_at_the_fermi_level_per_eV_per_atom_of_its_element": {"Ti 3d": 0.8, "Al 3p": 0.23}}, "ground_state": {"method": "r²SCAN", "program": "our DFT code", "energy_above_hull_meV_per_atom": 39, "magnetic_order": "antiferromagnetic"}, "notes_on_the_results": {"notes": ["Within 1.5 eV of the Fermi level the density of states, per eV and atom and averaged over about 0.1 eV, is highest (1.38) at −0.95 eV. It stays above half of that from −1.98 to −0.03 eV, which reaches beyond those 1.5 eV. Within 1.5 eV of the Fermi level it is lowest (0.66) at +0.10 eV.", "The remaining notes are on the crystal's structure and ground state.", "DFT often gives a metal weak moments that the real one lacks, so this one's may not be real.", "In its magnetic order, a distortion strains the crystal by up to 0.3%, which is averaged out in the structure that is given."]}, "run_times": {"this_property": ["Our DFT code, r²SCAN single point with density of states (14 atoms, 288 k-points, 1,650-point k-mesh for the density of states, spin-polarised): 5.0 min on 16 vCPUs (AMD EPYC)."]}}